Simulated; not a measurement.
{"formula": "CsAlGeSe3", "space_group": "Cmcm", "property": "relaxed structure and formation energy", "method": {"name": "r²SCAN+rVV10", "program": "dft"}, "notes": ["A learned potential took the relaxation's first steps, and DFT finished it. No distortion of lower symmetry was looked for, except any that an order of spins or orbitals brings, so the crystal may be unstable against one.", "The hull is built from a list of measured and predicted phases of these elements, in the same method. Most of those were relaxed by a learned potential and then loosely by DFT, which in a few left the potential's cell as it was.", "A label such as Se1 counts that element's sites, in the structure's order.", "The formation energy is relative to bcc Cs, fcc Al, diamond Ge and trigonal Se.", "Our list of phases has no other structure of this formula, so none was compared."], "caution": "Some of these results are doubtful; see the notes after them.", "structure": {"cell": {"a": 4.033, "b": 16.013, "c": 10.793}, "sites": [["Cs", "4c", 0, 0.2655, 0.25], ["Al", "4c", 0, 0.5461, 0.25], ["Ge", "4a", 0, 0, 0], ["Se", "4c", 0, 0.9542, 0.25], ["Se", "8f", 0, 0.3814, 0.5614]], "relaxed_in": "r²SCAN+rVV10", "before_relaxation": {"source": "a calculated one from the Open Quantum Materials Database", "space_group": "Cmcm", "cell": {"a": 4.103, "b": 16.445, "c": 10.964}, "sites": [["Cs", "4c", 0, 0.2604, 0.25], ["Al", "4c", 0, 0.5413, 0.25], ["Ge", "4a", 0, 0, 0], ["Se", "4c", 0, 0.9513, 0.25], ["Se", "8f", 0, 0.3855, 0.5644]]}}, "values": {"formation_energy_eV_per_atom": -0.918, "energy_above_hull_meV_per_atom": 96, "cohesive_energy_eV_per_atom": 3.7, "band_gap_eV": 0.94, "gap_is_direct": false, "least_direct_gap_eV": 1.13, "density_g_per_cm3": 4.47, "volume_Å3_per_atom": 29.04, "magnetic_order": "none", "dimensions_of_bonding": 3, "is_polar": false, "nearest_neighbours_Å": {"Al–Se": 2.34, "Ge–Se": 2.8, "Cs–Se": 3.63}, "neighbours": {"Cs": "8 Se (2 at 3.63, 4 at 3.71 and 2 at 3.84 Å)", "Al": "4 Se (2 at 2.34 and 2 at 2.50 Å) [AlSe₄ tetrahedron, angles 107 to 121°]", "Ge": "6 Se (2 at 2.80 and 4 at 2.85 Å) [GeSe₆ octahedron]", "Se1": "2 Al at 2.50 Å (108° apart), 2 Ge at 2.80 Å and 2 Cs at 3.63 Å", "Se2": "1 Al at 2.34 Å, 2 Ge at 2.85 Å and 3 Cs (2 at 3.71 and 1 at 3.84 Å)"}, "shortest_distances_of_other_pairs_Å": {"Al–Ge": 3.45}, "lowest_mixture_of_other_formulas": [{"formula": "CsAlGeSe4", "space_group": "I-4", "share_of_atoms": 0.583, "formation_energy_eV_per_atom": -0.944, "structure_is_from": "our own calculations"}, {"formula": "CsAlSe2", "space_group": "C2/c", "share_of_atoms": 0.333, "formation_energy_eV_per_atom": -1.388, "structure_is_from": "OQMD"}, {"formula": "Ge", "share_of_atoms": 0.083}], "energy_above_that_mixture_meV_per_atom": 96}, "notes_on_the_results": {"notes": ["Through its 4 Se, Al shares edges with 4 Ge, and corners with 2 Al (Al–Se–Al 108°). Through its 6 Se, Ge shares edges with 4 Al and 2 Ge, and corners with 2 Ge (Ge–Se–Ge 150°). That count leaves out Cs.", "No moments survive from a start with parallel spins.", "The band gap is indirect, from a point near k = (0.22, 0, 0) to Γ. The least direct gap lies at a point near k = (0.19, 0, 0). Here k is in the reciprocal axes of the conventional cell.", "At its size, the gap in r²SCAN+rVV10 is typically 20 to 40% too narrow, by our tests, and can be under half the real one."], "on_the_method": {"known_error": "On compounds with a large volume per atom in our tests, it missed measured formation enthalpies by 0.06 eV per atom and volumes by 1.7% on average. Its competing phases and elements may have used any of our builds. Put on one zero, their energies agreed within 0.13 meV per atom in nine of ten, but about one magnetic run in fifty ended in another state."}}, "run_times": {"relaxation_and_ground_state": ["The learned potential PET-MAD, first guess at the structure, which DFT may not use (12 atoms): 17 s on 4 vCPUs (AMD EPYC).", "r²SCAN+rVV10 single point, 2 runs (12 atoms): 21 s (120 k-points) and 34 s (48 k-points, spin-polarised) on 4 vCPUs (Intel Xeon).", "r²SCAN+rVV10 relaxation (12 atoms, 48 k-points, 8 steps): 13 s on 16 vCPUs (Intel Xeon).", "r²SCAN+rVV10 single point with band energies, 2 runs (12 atoms, 81 k-points): 10 s (bands at 28 k-points) and 17 s (bands at 100 k-points) on 16 vCPUs (Intel Xeon).", "Together these used 15 vCPU-minutes."]}}